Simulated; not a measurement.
{"formula": "Cs3KAu2Sb2", "space_group": "Pm", "property": "Bader charges", "method": {"name": "r²SCAN+rVV10, with Bader's analysis of the density", "program": "our DFT code", "known_error": "In our tests on over 100 crystals, our DFT code's and VASP's mean charges of an element differed by 0.01 e in the median, and by about 0.3 e at most, in perchlorates, where our DFT code's match a calculation with all the electrons."}, "notes": ["A Bader charge is not an oxidation state: in a salt it's usually smaller, and in an alloy it also counts how the atoms share the space.", "Our own script averages the atoms' charges, and gives any maximum of the density on a bond between two like atoms of a non-metal or metalloid to those atoms.", "The values leave out spin–orbit coupling.", "The remaining notes are on the crystal's structure and ground state.", "Without spin–orbit coupling, a narrow gap in r²SCAN+rVV10 of a compound of Sb, Te, Hg or Tl can be too wide as well as too narrow."], "caution": "The crystal's structure or ground state is in some doubt; see the notes after the results.", "values": {"mean_charges_e": {"Cs": 0.71, "K": 0.77, "Au": -0.71, "Sb": -0.74}, "mean_basin_volumes_Å3": {"Cs": 39.8, "K": 25.3, "Au": 34.8, "Sb": 49.0}}, "structure": {"cell": {"a": 6.503, "b": 6.98, "c": 7.334, "beta": 110.34}, "sites": [["Cs", "1a", 0, 0, 0], ["Cs", "1a", 0.3583, 0, 0.6839], ["Cs", "1b", 0.0605, 0.5, 0.2926], ["K", "1b", 0.7158, 0.5, 0.6075], ["Au", "2c", 0.5257, 0.2517, 0.1564], ["Sb", "1a", 0.7572, 0, 0.4168], ["Sb", "1b", 0.3199, 0.5, 0.8789]], "relaxed_in": "r²SCAN+rVV10", "starting_structure": "a calculated one from the Open Quantum Materials Database"}, "ground_state": {"method": "r²SCAN+rVV10", "program": "our DFT code", "energy_above_hull_meV_per_atom": 10, "magnetic_order": "none"}, "notes_on_the_results": {"notes": ["The remaining notes are on the crystal's structure and ground state.", "The crystal's relaxation moved far from the starting structure."]}, "run_times": {"this_property": ["Our DFT code, r²SCAN+rVV10 single point with Bader charges (8 atoms, 120 k-points): 51 s on 4 vCPUs (Intel Xeon)."]}}